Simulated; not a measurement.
{"formula": "Sc12Ni6Pd", "space_group": "Im-3", "property": "a calculation that gave no result", "of": {"calculation": "magnetocrystalline anisotropy", "settings": {"functional": "r2SCAN", "self-consistent": false}}, "method": {"name": "magnetocrystalline anisotropy, for the crystal as relaxed in r²SCAN", "program": "dft"}, "caution": "The crystal's structure or ground state is in some doubt; see the notes after the results.", "structure": {"cell": {"a": 8.929}, "sites": [["Sc", "24g", 0, 0.1858, 0.2951], ["Ni", "12e", 0.1319, 0, 0.5], ["Pd", "2a", 0, 0, 0]], "relaxed_in": "r²SCAN", "starting_structure": "a calculated one from the Alexandria database"}, "ground_state": {"method": "r²SCAN", "program": "dft", "energy_above_hull_meV_per_atom": 50, "magnetic_order": "ferromagnetic"}, "notes_on_the_results": {"notes": ["No orbital moments are given, since the spins' response to spin–orbit coupling could not be solved. By its cubic symmetry the crystal has no anisotropy of second order.", "The remaining notes are on the crystal's structure and ground state.", "DFT often gives a metal weak moments that the real one lacks, so this one's may not be real."]}, "run_times": {"this_calculation": ["r²SCAN single point with force-theorem magnetic anisotropy, stopped by an error (19 atoms, 5×5×5 k-mesh, spin-polarised): 49 s on 16 vCPUs (Intel Xeon)."]}}